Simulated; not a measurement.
{"title": "A matched pair for the selective deposition of Mo: MoF₆, with EtOH as the inhibitor, on Mo(110) and on SiO₂", "precursor": "MoF₆ [molybdenum hexafluoride]", "inhibitor": "EtOH [ethanol]", "co-reactant": "H₂ [hydrogen]", "series": ["Selective deposition: each precursor, after EtOH [ethanol], on two surfaces. The first is bare Mo(110), and the second is amorphous SiO₂ with 4.1 OH per nm²", "Selective deposition: MoF₆ [molybdenum hexafluoride], after each inhibitor, on two surfaces. The first is bare Mo(110), and the second is amorphous SiO₂ with 4.1 OH per nm²"], "method": "Plane-wave PAW DFT, on periodic slabs. Learned potentials quenched any glass and proposed the poses and paths, and r²SCAN+rVV10 refined the lowest, so it gives the structures, bond lengths and charges. The other functionals' energies are single points on those structures, with hybrids only where the slab has a gap. A lower pose or path may exist, and only a few sorts of first reaction were searched. On a layer those were up to three sorts at what is left of the surface, and one attack on the inhibitor.", "known_errors": "Such calculations failed our test of whether they predict a measured selectivity. A kinetic rule, which we fixed beforehand, turned their energies into a call of growth on one surface, on the other, or with no selectivity. It was right for 22 of 50 published cases (44%), where always saying “no selectivity” is right for 25. Of the 25 selective cases it got 6 and had 3 backwards, and it called 9 of the other 25 selective. Where all the functionals agreed it was right for 19 of 38. On 24 further cases it got 11, as does that same guess. This tests the slabs, the energies and that rule together, and says nothing of any one energy's accuracy. The simpler comparisons of rates that are given here weren't tested themselves, and neither they nor the methods' agreement should be read as a forecast of whether or where a film grows. Each surface is one small, ideal patch, which is taken to stay as it is. A rate is that of the most reactive site that was found, however scarce, so a face with few such sites can seem as reactive as one with many. Steps, grain boundaries, dirt, later reactions, the precursor's decomposition in the gas and the growth of nuclei are left out, so a ratio of first steps' rates isn't a film's selectivity. This method's transition states missed our check against measurements: r²SCAN+rVV10 put 18 of 19, mostly of small molecules on silicon and metals, lower against the gas than experiments do, and was off by 0.38 eV on average (76% of their mean size, or 3.7 decades in a rate at 250 °C), and rev-vdW-DF2 by 0.30 eV (59%). A second check judged r²SCAN+rVV10's mean errors by pass marks that we fixed beforehand. Its measurements are mostly of small molecules, and its desorptions mostly of weakly bound ones, near 200 K. The 55 free-energy barriers to desorption from metals were 22% off, mostly too high, which passes, but is no better than guessing one value for all (rev-vdW-DF2 was 30% off, mostly too low, and misses). Without Au and Ag r²SCAN+rVV10's error is 32%, which would miss. The 31 on bare oxides and graphite were 18% off, which passes (rev-vdW-DF2 was 29% off, and misses). The 20 prefactors of desorption were 1.5 decades off, mostly too high, which only just passes, but is no better than guessing one value for all. The 16 free-energy barriers to a first reaction on metals were 26% off, mostly too low, which misses (rev-vdW-DF2 was 26% off, mostly too low, and misses). The 14 free-energy barriers to a layer's decomposition on metals were 51% off, mostly too high, which misses, and is no better than guessing one value for all (rev-vdW-DF2 was 50% off, and misses). The worst was four times too high, in a perfect layer that left its fragments no free site, and 3 more layers gave no value. The 10 chances that a precursor reacts at a collision were 4.2 decades off, too high in 8, which misses, and is no better than guessing one value for all (rev-vdW-DF2 was 4.0 decades off, too high in 8, and misses). About half of those references are our estimates from the dose that saturates a face, whereas the calculation is for its best site. The 12 chances that H₂ or CH₄ reacts at a collision with a metal were 1.6 decades off, too high in 12, which passes (rev-vdW-DF2 was 1.0 decades off, too high in 10, and passes). The 43 full layers' densities were 27% off, which misses. On metals the outcome was right for 42 of 43 molecules that react on heating, and 18 of 27 that leave whole, which misses. Another 5 of its slowest cases hadn't ended. No rate was checked for a precursor of Mo, Ru or Hf, on a native oxide, or for any precursor on a layer. The SiO₂ slab isn't in its lowest form. The values here count from the slab as it was prepared, unless they say otherwise.", "definitions": "Energies are electronic ones, in eV, with no zero-point term. A binding energy, a top and a reaction energy count from the surface and the molecule apart, and are negative where they lie lower. A reaction's top is its highest saddle, or what stands in for one, and its products may lie higher still. Its barrier is that top above the whole molecule's bound state, as it's given. No barrier was searched between that state and the gas or a path's start, so the desorption barrier is taken as the binding's size. A reaction's values are those of the site where its path was followed, and its product may lie lower at another. A table of the fastest reaction's rates takes each method's own fastest at each temperature. But on a layer each reaction's way in from the gas was followed too, and gives the top where it's the harder step. A layer's loss counts from the intact layer, with any co-reactant apart. It's that of one of the better-held molecules, so a weaker one may go sooner, and the last ones later. A method that has no value for it is given r²SCAN+rVV10's in the fates. Those and the uptakes are a freshly dosed layer's, before any co-reactant. A star marks what is bound to the surface, and ·H a molecule or ligand that has taken up a hydrogen.", "rates": {"about": "Rates are by transition-state theory, from each named method's energies on r²SCAN+rVV10's structures, with a value for each temperature. The spread is the range of the methods' logarithms. rev-vdW-DF2 and optB88-vdW are close kin, so their agreement shows little. Gases are ideal, with their translation, rigid rotation, symmetry number and spin. Calculated vibrations are r²SCAN+rVV10's harmonic ones, of the whole molecule and of the surface's light atoms that it engages. A small imaginary one counts as real, and any under 50 cm⁻¹ is raised to that. Vibrations from the clean face are r²SCAN+rVV10's harmonic ones for the same sort of state without the inhibitor, so they leave out any entropy that crowding takes. Estimated vibrations come from a rule of ours, which turns a gas's rigid motions into soft vibrations and is fitted to calculated ones, so their prefactors are only typical ones. On 919 calculated states, most of them outside that fit, it misses the free energy's thermal part by 12% on average (about 13-fold in a rate at 280 °C), and by far more with bulky ligands, so it's shifted to match a like calculated state where there is one. Every site is taken to cover 0.2 nm², to match the calculated one, to ignore its neighbours and to trap each molecule that strikes it while it's empty. Desorption follows from that by detailed balance. “At once” marks a constant over kT/h, about 10¹³ s⁻¹, where this theory fails and no spread is given. A reaction's rate is how fast an unreacted site is converted for good, if that were its only reaction. A product can fall back until its by-product leaves, or until a further step uses it up, which is assumed to take a second. Only the time that a site spends unreacted is counted, so a rate can exceed that step's. A reaction with no barrier, whose product lies below the bound molecule, is taken straight from the gas, with no wait as that molecule, so its rate is an upper limit. A layer's group that leaves as a molecule counts as lost only once it's in the gas. An H atom that splits off an arriving molecule on a metal is assumed not to return. The rate includes the wait for a molecule, so it can't exceed the collisions, and methods that all reach that limit may still differ on the barrier. Tunnelling, other conformers and a weakly bound molecule's free gliding are left out, so the spread isn't the whole error. These are single steps on an ideal face, and not rates of growth.", "celsius": [250, 400, 550], "pressures_Pa": {"precursor": 10, "inhibitor": 100, "co-reactant": 100}}, "surfaces": {"Mo(110)": {"is": "bare Mo(110)", "work_function_eV": {"r²SCAN+rVV10": 4.74}}, "SiO₂": {"is": "amorphous SiO₂ with 4.1 OH per nm²", "note": "This is one patch of 1.5 nm² of one glass, whose sites differ from each other and from other patches'. It has strained small rings, and hollows about 5 Å deep.", "slab's_band_edges_from_the_vacuum_eV": {"r²SCAN+rVV10": {"highest_filled": -8.15, "lowest_empty": -1.93}, "HSE06-D3(BJ)": {"highest_filled": -9.09, "lowest_empty": -1.75}}}}, "precursor_on_the_clean_surfaces": {"Mo(110)": {"cell": "1.12 nm², 64 atoms before the gas, 3×3 k-points and 570 eV", "whole_molecule": {"held_by": "4 bonds between its F and the face's Mo and 2 bonds between its Mo and the face's Mo", "shortest_distances_Å": {"its F to the face's Mo": 2.07, "its Mo to the face's Mo": 3.21}, "its_most_stretched_bond": "Mo–F, by 13%", "bader_charge_of_the_bound_molecule_e": -1.64, "binding_energy_eV": {"r²SCAN+rVV10": -3.39, "rev-vdW-DF2": -2.59, "optB88-vdW": -2.79, "spread": "0.80 eV (24%)"}, "vibrations": "calculated", "desorption": {"log10_prefactor_per_second_at_400_C": 15.7, "log10_rate_constant_per_second": {"r²SCAN+rVV10": [-15.9, -8.8, -4.3], "rev-vdW-DF2": [-8.1, -2.8, 0.6], "optB88-vdW": [-10.0, -4.3, -0.7], "spread": [7.8, 6.0, 4.9]}}}, "fastest_reaction_by_r²SCAN+rVV10_at_400_C": {"equation": "MoF₆ → MoF₄* + F* + F*", "doubts": ["Some of these results are doubtful; see the notes after them."], "sort": "a reaction in which its Mo–F bond parts", "bader_charge_of_the_gas's_atoms_at_its_end_e": -3.02, "reaction_energy_eV": {"r²SCAN+rVV10": -6.16, "rev-vdW-DF2": -5.26, "optB88-vdW": -5.4, "spread": "0.90 eV (15%)"}, "vibrations": "calculated", "notes_on_the_results": {"doubts": ["No barrier was found on the path to its product, so its rate is an upper limit.", "Its reaction energy is that of a lower form of the product, to which no way was calculated."]}}, "log10_rate_of_the_fastest_reaction_per_site_per_second": {"r²SCAN+rVV10": [4.2, 4.1, 4.1], "rev-vdW-DF2": [4.2, 4.1, 4.1], "optB88-vdW": [4.2, 4.1, 4.1], "spread": [0.0, 0.0, 0.0]}, "other_reactions": [{"equation": "MoF₆ → MoF₄* + F* + F*, in which further bonds part too", "doubts": ["Some of these results are doubtful; see the notes after them."], "r²SCAN+rVV10": {"top_eV": -3.38, "reaction_energy_eV": -6.08}, "notes_on_the_results": {"doubts": ["Bonds other than its own changed too, and the energies include that.", "Its reaction energy is that of a lower form of the product, to which no way was calculated."]}}]}, "SiO₂": "It isn't given here."}, "inhibitor_on_the_clean_surfaces": {"Mo(110)": {"cell": "1.12 nm², 64 atoms before the gas, 3×3 k-points and 540 eV", "whole_molecule": {"held_by": "2 bonds between its O and the face's Mo", "shortest_distances_Å": {"its O to the face's Mo": 2.36}, "its_most_stretched_bond": "C–O, by 3%", "bader_charge_of_the_bound_molecule_e": -0.04, "binding_energy_eV": {"r²SCAN+rVV10": -1.08, "rev-vdW-DF2": -0.92, "optB88-vdW": -0.96, "spread": "0.16 eV (15%)"}, "vibrations": "calculated", "desorption": {"log10_prefactor_per_second_at_400_C": 16.4, "log10_rate_constant_per_second": {"r²SCAN+rVV10": [7.1, 9.2, 10.5], "rev-vdW-DF2": [8.7, 10.4, 11.5], "optB88-vdW": [8.4, 10.2, 11.3], "spread": [1.6, 1.2, 1.0]}}}, "fastest_reaction_by_r²SCAN+rVV10_at_400_C": {"equation": "EtOH → OEt* + H*, by O–H scission", "sort": "scission of its O–H bond", "lengths_at_its_top_Å": {"O–H, parting": 1.18}, "bader_charge_of_the_gas's_atoms_at_its_end_e": -1.13, "barrier_eV": {"r²SCAN+rVV10": 0.26, "rev-vdW-DF2": 0.23, "optB88-vdW": 0.26, "spread": "0.03 eV (12%)"}, "vibrations": "calculated", "log10_prefactor_per_second_at_400_C": 13.1}, "log10_rate_of_the_fastest_reaction_per_site_per_second": {"r²SCAN+rVV10": [5.5, 5.5, 5.4], "rev-vdW-DF2": [5.5, 5.5, 5.4], "optB88-vdW": [5.5, 5.5, 5.4], "spread": [0.0, 0.0, 0.0]}, "other_reactions": [{"equation": "EtOH → C₂H₅O* + H*, by C–H scission"}]}, "SiO₂": {"cell": "1.45 nm², 101 atoms before the gas, 1×1 k-points and 540 eV", "whole_molecule": {"held_by": "1 hydrogen bond between its O and the face's H and 1 hydrogen bond between its H and the face's O", "shortest_distances_Å": {"its O to the face's H": 1.59, "its H to the face's O": 1.91}, "bader_charge_of_the_bound_molecule_e": 0.04, "binding_energy_eV": {"r²SCAN+rVV10": -1.0, "rev-vdW-DF2": -0.98, "optB88-vdW": -1.11, "HSE06-D3(BJ)": -1.01, "ωB97M-V": -0.96, "spread": "0.15 eV (15%)"}, "vibrations": "calculated", "desorption": {"log10_prefactor_per_second_at_400_C": 16.8, "log10_rate_constant_per_second": {"r²SCAN+rVV10": [8.3, 10.2, 11.4], "rev-vdW-DF2": [8.5, 10.4, 11.5], "optB88-vdW": [7.3, 9.4, 10.7], "HSE06-D3(BJ)": [8.2, 10.1, 11.3], "ωB97M-V": [8.7, 10.5, 11.6], "spread": [1.4, 1.1, 0.9]}}}, "fastest_reaction_by_r²SCAN+rVV10_at_400_C": {"equation": "OH* + EtOH → OEt* + H₂O", "doubts": ["Some of these results are doubtful; see the notes after them."], "sort": "condensation of its O–H with the face's O–H group", "lengths_at_its_top_Å": {"O–H, parting": 1.16, "Si–O, forming": 1.79, "H–O, forming": 1.18}, "barrier_eV": {"r²SCAN+rVV10": 1.32, "rev-vdW-DF2": 1.33, "optB88-vdW": 1.42, "HSE06-D3(BJ)": 1.5, "ωB97M-V": 1.47, "spread": "0.18 eV (14%)"}, "reaction_energy_with_the_by_product_in_the_gas_eV": {"r²SCAN+rVV10": -0.16, "rev-vdW-DF2": -0.16, "optB88-vdW": -0.21, "HSE06-D3(BJ)": -0.16, "ωB97M-V": -0.19, "spread": "0.05 eV (31%)"}, "desorption_barrier_of_the_by_product_eV": "The products lie under 0.1 eV higher apart than where the path ended, which may be a strained state.", "vibrations": "calculated", "log10_prefactor_per_second_at_400_C": 11.5, "notes_on_the_results": {"doubts": ["A stretch of its way has no located saddle, and a higher one may lie there.", "One of its bonds parts where no saddle was located, so its saddle is that of another stage."]}}, "log10_rate_of_the_fastest_reaction_per_site_per_second": {"r²SCAN+rVV10": [-2.5, -2.0, -1.6], "rev-vdW-DF2": [-2.9, -2.3, -1.9], "optB88-vdW": [-2.5, -2.0, -1.6], "HSE06-D3(BJ)": [-4.3, -3.3, -2.7], "ωB97M-V": [-4.2, -3.4, -2.8], "spread": [1.8, 1.4, 1.2]}, "other_reactions": [{"equation": "EtOH → OEt* + H*, by O–H scission, opening one of the face's Si–O bonds", "notes_on_the_results": {"doubts": ["At 400 °C its product mostly falls back.", "A path with a saddle 0.37 eV lower was passed over, for its poorer product or its other stages."]}}]}}, "inhibitor_layers": {"Mo(110)": {"form": "a layer of C₂H₅O from EtOH, held by O–Mo bonds (EtOH → C₂H₅O* + ½ H₂)", "molecules_in_the_cell": 9, "molecules_per_nm2": 5.9, "height_Å": 4.6, "bonds_to_the_face": {"O–Mo": {"for_each_molecule": 2.9, "mean_Å": 2.21}}, "share_of_the_face_hidden_from_above": 0.95, "widest_opening_from_above_Å": 1.1, "widest_opening_with_one_missing_Å": 2.2, "energy_of_adding_the_first_eV": {"r²SCAN+rVV10": -2.02, "rev-vdW-DF2": -1.87, "optB88-vdW": -1.95, "spread": "0.15 eV (7%)"}, "loss_by_heat": {"equation": "C₂H₅O* → C₂H₅* + O*", "doubts": ["Some of these results are doubtful; see the notes after them."], "top_eV": {"r²SCAN+rVV10": 0.97, "rev-vdW-DF2": 0.91, "optB88-vdW": 0.9, "spread": "0.07 eV (7%)"}, "reaction_energy_eV": {"r²SCAN+rVV10": -0.83, "rev-vdW-DF2": -0.69, "optB88-vdW": -0.66, "spread": "0.17 eV (20%)"}, "vibrations": "calculated and estimated", "log10_rate_of_crossing_its_top_per_molecule_per_second": {"r²SCAN+rVV10": [4.6, 6.6, 7.9], "rev-vdW-DF2": [5.2, 7.1, 8.3], "optB88-vdW": [5.3, 7.2, 8.3], "spread": [0.7, 0.6, 0.4]}, "notes_on_the_results": {"doubts": ["In C₂H₅O* → C₂H₅* + O* nothing was followed to the gas. Its products were reached by no joined path, and may still lie far above their lowest places. So the molecule may decompose nearly as fast as it crosses that top.", "Its reaction energy is that of a lower form of the product, to which no way was calculated.", "The layer is crowded, in that its weakest molecule gains 1.0 eV less than a lone one in r²SCAN+rVV10. Any one molecule's loss can relieve that, so a fast loss may only thin the layer."]}}}, "SiO₂": {"form": "a layer of C₂H₅O from EtOH, held by O–Si bonds, in place of some of the face's OH (EtOH + OH* → C₂H₅O* + H₂O)", "molecules_in_the_cell": 5, "molecules_per_nm2": 3.4, "height_Å": 2.1, "bonds_to_the_face": {"O–Si": {"for_each_molecule": 1.0, "mean_Å": 1.61}}, "hydrogen_bonds": {"the face's O–H to its O": {"for_each_molecule": 0.2, "mean_Å": 2.04}}, "share_of_the_face_hidden_from_above": 0.62, "widest_opening_from_above_Å": 4.2, "widest_opening_with_one_missing_Å": 4.8, "face's_protons_left_in_the_cell": {"O–H": 1}, "energy_of_adding_the_first_eV": {"r²SCAN+rVV10": -0.2, "rev-vdW-DF2": -0.21, "optB88-vdW": -0.29, "HSE06-D3(BJ)": -0.23, "ωB97M-V": -0.24, "spread": "0.09 eV (45%)"}, "loss_by_heat": {"equation": "C₂H₅O* + H* → EtOH", "doubts": ["Some of these results are doubtful; see the notes after them."], "top_eV": {"rev-vdW-DF2": 1.51, "optB88-vdW": 1.58, "HSE06-D3(BJ)": 1.62, "ωB97M-V": 1.69}, "reaction_energy_with_the_by_product_in_the_gas_eV": {"r²SCAN+rVV10": 2.22, "rev-vdW-DF2": 2.04, "optB88-vdW": 2.22, "HSE06-D3(BJ)": 2.13, "ωB97M-V": 2.23, "spread": "0.19 eV (9%)"}, "vibrations": "calculated", "log10_rate_per_molecule_per_second": {"r²SCAN+rVV10": [-3.4, 0.7, 3.0], "rev-vdW-DF2": [-1.8, 1.7, 3.7], "optB88-vdW": [-3.4, 0.9, 3.3], "HSE06-D3(BJ)": [-2.7, 0.9, 3.1], "ωB97M-V": [-3.6, 0.3, 2.6], "spread": [1.8, 1.4, 1.1]}, "notes_on_the_results": {"doubts": ["Another proposed path, which might be lower, came to nothing in DFT.", "The step C₂H₅O* + H* → EtOH uses up a cell's 1 remaining acidic H, so by itself it can take at most 1 of its 5 molecules, and only thins the layer."]}}, "loss_by_H₂": {"equation": "C₂H₅O* + H₂ → EtOH + H*", "doubts": ["Some of these results are doubtful; see the notes after them."], "top_eV": {"r²SCAN+rVV10": 2.14, "rev-vdW-DF2": 2.09, "optB88-vdW": 2.14, "HSE06-D3(BJ)": 2.12, "ωB97M-V": 2.24, "spread": "0.15 eV (7%)"}, "reaction_energy_with_the_by_product_in_the_gas_eV": {"r²SCAN+rVV10": 1.33, "rev-vdW-DF2": 1.22, "optB88-vdW": 1.37, "HSE06-D3(BJ)": 1.21, "ωB97M-V": 1.31, "spread": "0.16 eV (12%)"}, "vibrations": "calculated", "log10_rate_per_molecule_per_second": {"r²SCAN+rVV10": [-17.4, -12.7, -9.7], "rev-vdW-DF2": [-16.9, -12.3, -9.4], "optB88-vdW": [-17.4, -12.7, -9.7], "HSE06-D3(BJ)": [-17.2, -12.5, -9.5], "ωB97M-V": [-18.4, -13.4, -10.3], "spread": [1.5, 1.1, 0.9]}, "notes_on_the_results": {"doubts": ["One of its bonds parts where no saddle was located, so its saddle is that of another stage."]}}, "notes_on_the_results": {"doubts": ["By r²SCAN+rVV10 this form wouldn't be taken up in 100 s at 100 Pa and then stay for a second, between 100 and 300 °C, so the layer may not form."]}}}, "precursor_on_a_full_layer": {"Mo(110)": {"note": "These take the layer as given, though r²SCAN+rVV10 doesn't show it to stay at 250 or 400 or 550 °C.", "cell": "1.54 nm², with 160 atoms in the slab and its layer, 2×2 k-points and a cutoff of 570 eV", "doubts": ["Some of these results are doubtful; see the notes after them."], "not_searched": ["No further reaction was searched, since in the learned potential the precursor reacts freely with the face itself."], "whole_molecule": {"held_by": "the charge that it has traded with the surface, with no bond or hydrogen bond, going by distances", "shortest_distances_Å": {"its F to an inhibitor's H": 2.25}, "height_of_its_Mo_above_the_undisturbed_layer's_highest_heavy_atom_Å": 2.0, "bader_charge_of_the_bound_molecule_e": -0.98, "binding_energy_eV": {"r²SCAN+rVV10": -2.45, "rev-vdW-DF2": -1.98, "optB88-vdW": -2.25, "spread": "0.47 eV (19%)"}, "vibrations": "estimated", "desorption": {"log10_prefactor_per_second_at_400_C": 15.3, "log10_rate_constant_per_second": {"r²SCAN+rVV10": [-6.9, -1.9, 1.2], "rev-vdW-DF2": [-2.4, 1.6, 4.1], "optB88-vdW": [-4.9, -0.4, 2.4], "spread": [4.5, 3.5, 2.9]}}}, "fastest_reaction_by_r²SCAN+rVV10_at_400_C": {"equation": "MoF₆ → its products* (Mo–F parted)", "doubts": ["Some of these results are doubtful; see the notes after them."], "sort": "a reaction in which its Mo–F bond parts", "reaction_energy_eV": {"r²SCAN+rVV10": -4.24, "rev-vdW-DF2": -3.0, "optB88-vdW": -3.21, "spread": "1.24 eV (29%)"}, "vibrations": "from the clean face and estimated", "notes_on_the_results": {"doubts": ["No barrier was found on the path to its product, so its rate is an upper limit.", "That nothing hinders its way from the gas is the learned potential's finding alone.", "The search moved inhibitors by up to 2.7 Å across the face, and the energies include that. No barrier to those moves was calculated, so the layer may block more than this shows."]}}, "log10_rate_of_the_fastest_reaction_per_site_per_second": {"r²SCAN+rVV10": [4.2, 4.1, 4.1], "rev-vdW-DF2": [4.2, 4.1, 4.1], "optB88-vdW": [4.2, 4.1, 4.1], "spread": [0.0, 0.0, 0.0]}, "notes_on_the_results": {"doubts": ["The bound precursor is partly or wholly an ion, with no bond to the face or the layer. Such ions repel, so this binding holds only for about one to a cell, and doesn't show that they would fill the sites. No hybrid checked that transfer of charge, which semilocal functionals tend to overstate."]}}, "SiO₂": {"note": "These take the layer as given, though r²SCAN+rVV10 doesn't show it to stay at 250 or 400 or 550 °C.", "cell": "1.45 nm², with 131 atoms in the slab and its layer, 1×1 k-points and a cutoff of 570 eV", "whole_molecule": {"held_by": "no bond or hydrogen bond, going by distances", "shortest_distances_Å": {"its F to the face's Si": 3.23}, "height_of_its_Mo_above_the_undisturbed_layer's_highest_heavy_atom_Å": 0.2, "bader_charge_of_the_bound_molecule_e": -0.05, "binding_energy_eV": {"r²SCAN+rVV10": -0.42, "rev-vdW-DF2": -0.3, "optB88-vdW": -0.5, "HSE06-D3(BJ)": -0.41, "spread": "0.20 eV (48%)"}, "vibrations": "estimated", "desorption": {"log10_rate_constant_per_second": {"r²SCAN+rVV10": [12.6, "at once", "at once"], "rev-vdW-DF2": ["at once", "at once", "at once"], "optB88-vdW": [11.8, 12.6, 13.1], "HSE06-D3(BJ)": [12.7, "at once", "at once"]}}}, "fastest_reaction_by_r²SCAN+rVV10_at_400_C": {"equation": "[C₂H₅O]* + MoF₆ → F* + [C₂H₅O]MoF₅, where the inhibitor's group is in square brackets", "sort": "an attack at the O that anchors the inhibitor, with a ligand going to the face's Si", "lengths_at_its_top_Å": {"Mo–F, parting": 2.22, "O–Si, parting": 2.25, "Mo–O, forming": 1.95, "F–Si, forming": 1.7}, "barrier_eV": {"r²SCAN+rVV10": 0.78, "rev-vdW-DF2": 0.9, "optB88-vdW": 0.88, "HSE06-D3(BJ)": 1.02, "spread": "0.24 eV (31%)"}, "top_eV": {"r²SCAN+rVV10": 0.36, "rev-vdW-DF2": 0.6, "optB88-vdW": 0.38, "HSE06-D3(BJ)": 0.61, "spread": "0.25 eV (69%)"}, "reaction_energy_with_the_by_product_in_the_gas_eV": {"r²SCAN+rVV10": -0.47, "rev-vdW-DF2": -0.46, "optB88-vdW": -0.37, "HSE06-D3(BJ)": -0.46, "spread": "0.10 eV (21%)"}, "desorption_barrier_of_the_by_product_eV": {"r²SCAN+rVV10": 0.65, "rev-vdW-DF2": 0.52, "optB88-vdW": 0.77, "HSE06-D3(BJ)": 0.64, "spread": "0.25 eV (38%)"}, "vibrations": "calculated and estimated", "log10_prefactor_per_second_at_400_C": 11.3}, "log10_rate_of_the_fastest_reaction_per_site_per_second": {"r²SCAN+rVV10": [-4.7, -3.7, -3.0], "rev-vdW-DF2": [-7.0, -5.5, -4.5], "optB88-vdW": [-4.8, -3.8, -3.1], "HSE06-D3(BJ)": [-7.1, -5.5, -4.5], "spread": [2.4, 1.8, 1.5]}, "other_reactions": [{"equation": "O–H* + MoF₆ → O–MoF₅* + HF", "r²SCAN+rVV10": {"top_eV": 1.03, "reaction_energy_with_the_by_product_in_the_gas_eV": 0.53}}, {"equation": "MoF₆ → MoF₅* + F*", "doubts": ["Some of these results are doubtful; see the notes after them."], "r²SCAN+rVV10": {"top_eV": 0.26, "reaction_energy_eV": -0.09}, "notes_on_the_results": {"doubts": ["At 400 °C its product mostly falls back.", "Other bonds changed too, or an inhibitor was pushed up, and the energies include that."]}}]}}, "precursor_on_a_layer_with_one_molecule_missing": {"Mo(110)": {"note": "These take the layer as given, though r²SCAN+rVV10 doesn't show it to stay at 250 or 400 or 550 °C.", "cell": "1.54 nm², with 152 atoms in the slab and its layer, 2×2 k-points and a cutoff of 570 eV", "doubts": ["Some of these results are doubtful; see the notes after them."], "not_searched": ["No further reaction was searched, since in the learned potential the precursor reacts freely with the face itself."], "whole_molecule": {"held_by": "bonding of its F to the face's Mo", "shortest_distances_Å": {"its F to the face's Mo": 2.13}, "height_of_its_Mo_above_the_undisturbed_layer's_highest_heavy_atom_Å": -0.4, "bader_charge_of_the_bound_molecule_e": -1.94, "binding_energy_eV": {"r²SCAN+rVV10": -4.14, "rev-vdW-DF2": -2.99, "optB88-vdW": -3.42, "spread": "1.15 eV (28%)"}, "vibrations": "estimated", "desorption": {"log10_prefactor_per_second_at_400_C": 16.2, "log10_rate_constant_per_second": {"r²SCAN+rVV10": [-22.7, -14.0, -8.5], "rev-vdW-DF2": [-11.6, -5.4, -1.4], "optB88-vdW": [-15.8, -8.6, -4.1], "spread": [11.1, 8.6, 7.1]}}}, "fastest_reaction_by_r²SCAN+rVV10_at_400_C": {"equation": "MoF₆ → its products* (Mo–F parted)", "doubts": ["Some of these results are doubtful; see the notes after them."], "sort": "the reaction of a pose as DFT relaxed it", "reaction_energy_eV": {"r²SCAN+rVV10": -4.23, "rev-vdW-DF2": -3.23, "optB88-vdW": -3.49, "spread": "1.00 eV (24%)"}, "vibrations": "estimated", "notes_on_the_results": {"doubts": ["No barrier was found on the path to its product, so its rate is an upper limit.", "That nothing hinders its way from the gas is the learned potential's finding alone.", "The search met a form of the layer that lies 0.16 eV below the one that it was given, and its energies count from that."]}}, "log10_rate_of_the_fastest_reaction_per_site_per_second": {"r²SCAN+rVV10": [4.2, 4.1, 4.1], "rev-vdW-DF2": [4.2, 4.1, 4.1], "optB88-vdW": [4.2, 4.1, 4.1], "spread": [0.0, 0.0, 0.0]}, "other_reactions": [{"equation": "MoF₆ → MoF₄* + F* + F*", "doubts": ["Some of these results are doubtful; see the notes after them."], "r²SCAN+rVV10": {"reaction_energy_eV": -4.37}, "notes_on_the_results": {"doubts": ["At 400 °C its product mostly falls back.", "The search met a form of the layer that lies 0.16 eV below the one that it was given, and its energies count from that.", "The search moved inhibitors by up to 1.6 Å across the face, and the energies include that. No barrier to those moves was calculated, so the layer may block more than this shows."]}}], "notes_on_the_results": {"doubts": ["The search met a form of the layer that lies 0.16 eV below the one that it was given, and its energies count from that.", "The search moved inhibitors by up to 1.7 Å across the face, and the energies include that. No barrier to those moves was calculated, so the layer may block more than this shows."]}}, "SiO₂": {"note": "These take the layer as given, though r²SCAN+rVV10 doesn't show it to stay at 250 or 400 or 550 °C.", "cell": "1.45 nm², with 125 atoms in the slab and its layer, 1×1 k-points and a cutoff of 570 eV", "whole_molecule": {"held_by": "no bond or hydrogen bond, going by distances", "shortest_distances_Å": {"its F to the face's Si": 3.29}, "height_of_its_Mo_above_the_undisturbed_layer's_highest_heavy_atom_Å": 1.4, "bader_charge_of_the_bound_molecule_e": -0.04, "binding_energy_eV": {"r²SCAN+rVV10": -0.36, "rev-vdW-DF2": -0.27, "optB88-vdW": -0.44, "HSE06-D3(BJ)": -0.37, "spread": "0.17 eV (47%)"}, "vibrations": "estimated", "desorption": {"log10_rate_constant_per_second": {"r²SCAN+rVV10": ["at once", "at once", "at once"], "rev-vdW-DF2": ["at once", "at once", "at once"], "optB88-vdW": [12.5, "at once", "at once"], "HSE06-D3(BJ)": ["at once", "at once", "at once"]}}}, "fastest_reaction_by_r²SCAN+rVV10_at_400_C": {"equation": "O–H* + MoF₆ → O–MoF₅* + HF", "sort": "exchange of its F with the face's O–H", "lengths_at_its_top_Å": {"O–H, parting": 1.09, "H–F, forming": 1.29, "Mo–O, forming": 2.01}, "barrier_eV": {"r²SCAN+rVV10": 0.54, "rev-vdW-DF2": 0.7, "optB88-vdW": 0.74, "HSE06-D3(BJ)": 0.72, "spread": "0.20 eV (37%)"}, "reaction_energy_with_the_by_product_in_the_gas_eV": {"r²SCAN+rVV10": -0.03, "rev-vdW-DF2": 0.0, "optB88-vdW": -0.12, "HSE06-D3(BJ)": -0.15, "spread": "0.15 eV"}, "desorption_barrier_of_the_by_product_eV": "The products lie under 0.1 eV higher apart than where the path ended, which may be a strained state.", "vibrations": "calculated and estimated", "log10_prefactor_per_second_at_400_C": 10.5}, "log10_rate_of_the_fastest_reaction_per_site_per_second": {"r²SCAN+rVV10": [-2.6, -2.2, -2.0], "rev-vdW-DF2": [-5.0, -4.1, -3.5], "optB88-vdW": [-3.8, -3.2, -2.7], "HSE06-D3(BJ)": [-4.2, -3.5, -3.0], "spread": [2.4, 1.9, 1.5]}, "other_reactions": [{"equation": "MoF₆ → MoF₅* + F*", "doubts": ["Some of these results are doubtful; see the notes after them."], "r²SCAN+rVV10": {"reaction_energy_eV": -0.89}, "notes_on_the_results": {"doubts": ["At 400 °C its product mostly falls back.", "Its product is a neutral MoHOF₅ with no bond to the face or the layer, which could desorb. That wasn't calculated, so its rate isn't that of anything's staying, and leaves out any escape before that product falls back."]}}, {"equation": "[C₂H₅O]* + MoF₆ → F* + [C₂H₅O]MoF₅, where the inhibitor's group is in square brackets", "r²SCAN+rVV10": {"reaction_energy_with_the_by_product_in_the_gas_eV": -0.51}}]}}, "comparison": {"about": "These are calculated steps on ideal slabs, and no forecast of whether or where a film grows, even where the methods agree. A rule that we built on such steps called 22 of 50 published cases of selective deposition rightly (44%), where always saying “no selectivity” gets 25. What follows comes from the same states as the rates above. The precursor's uptake is how often an empty site gains it for at least a second. Where the bound molecule stays that long, every collision is assumed to count, less any that a calculated saddle before that state turns back. Otherwise it's the collisions times the chance of its likeliest reaction that leaves its central atom there. It has a range where a product can fall back or carry that atom off, or where the whole molecule, if it ignored its neighbours, would fill most sites but leaves within a second, as the further step that uses that state up takes a second or no time. Where r²SCAN+rVV10 has a by-product leave within that second, its calculated exit is the further step, and gives no range. By our own criterion the inhibitor stays where a lone molecule takes the layer's form within 100 s at 100 Pa, and then can't return to the gas within a second. A form that loses an H to a metal, or an acidic one to a bare metallic nitride's N or a metal's adsorbed O (whose hop to the metal is assumed), stays instead unless it's over 0.2 eV uphill in free energy, with that H adsorbed or gone as H₂ at 0.1 Pa, and always where we lack the H's energy. The layer is then taken to be complete, unless heat removes one of its molecules, or takes one over the top of a scission on a metal (other than a β hydrogen's), within a second, which may only thin it, and the precursor then has no rate. Nor has it where a form that wouldn't last crosses such a top, or loses one of two fragments other than H, sooner than it returns to the gas. Otherwise, where no form stays the surface is taken to be clean, though a few molecules may still break there, and where only another form does, whose layer wasn't calculated, the precursor has no rate. A layer is full by our own cut-off on what a further molecule gains, and a missing molecule's site is as it was before the inhibitor came. Further bonds, cross-links and reactions of a molecule's leftover ligands are left out, and only a few sorts of loss were searched. A form that has given off a by-product is assumed not to return, though on a hydroxylated oxide it might, by taking a neighbouring OH's proton.", "the_inhibitor's_fate": {"Mo(110)": {"r²SCAN+rVV10": ["thins or decomposes", "thins or decomposes", "thins or decomposes"], "rev-vdW-DF2": ["thins or decomposes", "thins or decomposes", "thins or decomposes"], "optB88-vdW": ["thins or decomposes", "thins or decomposes", "thins or decomposes"]}, "SiO₂": {"r²SCAN+rVV10": ["reacts too slowly to stay", "is thinned by heat", "is thinned by heat"], "rev-vdW-DF2": ["reacts too slowly to stay", "reacts too slowly to stay", "is thinned by heat"], "optB88-vdW": ["reacts too slowly to stay", "is thinned by heat", "is thinned by heat"], "HSE06-D3(BJ)": ["reacts too slowly to stay", "reacts too slowly to stay", "reacts too slowly to stay"], "ωB97M-V": ["reacts too slowly to stay", "reacts too slowly to stay", "reacts too slowly to stay"]}}, "at_400_C": {"the inhibitor": "By r²SCAN+rVV10, on Mo(110) the inhibitor thins or decomposes, and on SiO₂ it is thinned by heat. On Mo(110) heat breaks up a better-held molecule of the layer in very roughly 10^-7 s (C₂H₅O* → C₂H₅* + O*, -0.8 eV), though its fragments may rejoin. What that leaves can differ from the calculated gap. On SiO₂ heat removes a better-held molecule of the layer in very roughly 10^-1 s (C₂H₅O* + H* → EtOH, +2.2 eV), but that uses up the acidic H, and so only thins it. What that leaves can differ from the calculated gap. By rev-vdW-DF2, HSE06-D3(BJ) and ωB97M-V, on SiO₂ it reacts too slowly to stay."}}, "run_times": {"about": "Measured hours of all the calculations that this pair draws on, most of which other records share. A card is a GPU.", "programs": ["dft", "dft", "PET-MAD-S 1.6.0", "dft-python", "simple-dftd3 1.7"], "r²SCAN+rVV10": {"core_hours": 2195.13}, "rev-vdW-DF2": {"core_hours": 183.65}, "optB88-vdW": {"core_hours": 215.53}, "HSE06-D3(BJ)": {"core_hours": 33.58, "card_hours": 0.11}, "ωB97M-V": {"core_hours": 0.88, "card_hours": 0.2}, "searches, and other runs": {"core_hours": 702.13, "card_hours": 0.24}}}